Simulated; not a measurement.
{"formula": "VIr4Ga3", "space_group": "I4/mmm", "property": "relaxed structure and formation energy", "method": {"name": "r²SCAN", "program": "our DFT code", "known_error": "On magnetic metals in our tests, it missed measured formation enthalpies by 0.08 eV per atom and volumes by 2% on average. Its competing phases and elements may have used any of our builds. Put on one zero, their energies agreed within 0.13 meV per atom in nine of ten, but about one magnetic run in fifty ended in another state."}, "notes": ["A learned potential took the relaxation's first steps, and DFT finished it. No distortion of lower symmetry was looked for, except any that an order of spins or orbitals brings, so the crystal may be unstable against one.", "The values with spin–orbit coupling rest on a further run, with no atom moved and the spins started along c. All the others leave it out. In our tests on six compounds, our DFT code and VASP differed by 0.01 eV per atom on average in the coupling's effect on the formation energy.", "The hull is built from a list of measured and predicted phases of these elements, in the same method. Most of those were relaxed by a learned potential and then loosely by DFT, which in a few left the potential's cell as it was.", "In our tests the cohesive energies of 22 transition metals missed by 0.4 eV per atom on average, and a compound carries its elements' errors in proportion.", "The states at the Fermi level are averaged over about 0.1 eV.", "A label such as Ga1 counts that element's sites, in the structure's order.", "The formation energy is relative to bcc V, fcc Ir and α-Ga.", "Our list of phases has no other structure of this formula, so none was compared."], "caution": "Some of these results are doubtful; see the notes after them.", "structure": {"cell": {"a": 4.024, "c": 13.728}, "sites": [["V", "2a", 0, 0, 0], ["Ir", "8g", 0, 0.5, 0.1228], ["Ga", "2b", 0, 0, 0.5], ["Ga", "4e", 0, 0, 0.2522]], "relaxed_in": "r²SCAN", "before_relaxation": {"source": "a calculated one from the Alexandria database", "space_group": "I4/mmm", "cell": {"a": 4.062, "c": 13.852}, "sites": [["V", "2a", 0, 0, 0], ["Ir", "8g", 0, 0.5, 0.1227], ["Ga", "2b", 0, 0, 0.5], ["Ga", "4e", 0, 0, 0.2521]]}}, "values": {"formation_energy_eV_per_atom": -0.485, "energy_above_hull_meV_per_atom": 52, "cohesive_energy_eV_per_atom": 5.7, "band_gap_eV": 0.0, "states_at_fermi_level_per_eV_per_atom": 0.21, "unenhanced_sommerfeld_coefficient_mJ_per_K2_per_mol_of_atoms": 0.5, "density_g_per_cm3": 15.38, "volume_Å3_per_atom": 13.89, "magnetic_order": "ferromagnetic", "kind_of_order_is_decided_in_this_method": false, "net_moment_μB_per_formula_unit": 0.15, "formation_energy_with_spin_orbit_eV_per_atom": -0.463, "band_gap_with_spin_orbit_eV": 0.0, "dimensions_of_bonding": 3, "is_polar": false, "nearest_neighbours_Å": {"Ir–Ga": 2.62, "V–Ir": 2.62}, "neighbours": {"V": "8 Ir at 2.62 Å and 4 Ga at 2.85 Å [cuboctahedron]", "Ir": "2 V at 2.62 Å, 6 Ga (2 at 2.62, 2 at 2.64 and 2 at 2.68 Å) and 4 Ir at 2.85 Å [cuboctahedron]", "Ga1": "8 Ir at 2.62 Å and 4 V at 2.85 Å [cuboctahedron]", "Ga2": "8 Ir (4 at 2.64 and 4 at 2.68 Å) and 4 Ga at 2.85 Å [cuboctahedron]"}, "lowest_mixture_of_other_formulas": [{"formula": "Ir3Ga5", "space_group": "P-4n2", "share_of_atoms": 0.6, "formation_energy_eV_per_atom": -0.517, "structure_is_from": "the Materials Project"}, {"formula": "VIr3", "space_group": "P6_3/mmc", "share_of_atoms": 0.3, "formation_energy_eV_per_atom": -0.554, "structure_is_from": "the Materials Project"}, {"formula": "VIr", "space_group": "Cmmm", "share_of_atoms": 0.1, "formation_energy_eV_per_atom": -0.605, "structure_is_from": "the Materials Project"}], "energy_above_that_mixture_meV_per_atom": 52}, "notes_on_the_results": {"notes": ["The VIr₃ in the mixture lies 19 meV per atom below a measured form, which is in space group Pm-3m (COD 1538096).", "The magnetic order is undecided, since the lowest states are too close to rank with confidence. DFT often gives a metal weak moments that the real one lacks, so this one's may not be real.", "Its electrons could fill whole bands, but these overlap the next by at least 1.50 eV.", "Its states at the Fermi level have no value with spin–orbit coupling, since the ground state and the further runs with it and without it don't all have the same net moment, which may or may not be the coupling's doing.", "Spin–orbit coupling takes its largest spin moment from 0.35 to 0.24 μB."]}, "run_times": {"relaxation_and_ground_state": ["The learned potential PET-OMat, first guess at the structure, which DFT may not use (8 atoms): 10 s on 4 vCPUs (AMD EPYC).", "Our DFT code, r²SCAN single point, 8 runs: from 7 s (8 atoms, 400 k-points, light settings) to 70 s (16 atoms, 196 k-points, spin-polarised, light settings) on 4 vCPUs, summing to 3.3 min.", "Our DFT code, r²SCAN single point, 3 runs (16 atoms, spin-polarised): from 11 s (392 k-points) to 21 s (288 k-points, light settings) on 16 vCPUs (AMD EPYC), summing to 47 s.", "Our DFT code, r²SCAN relaxation, 2 runs (8 atoms, 400 k-points, spin-polarised, 5 steps): 10 to 11 s each on 16 vCPUs (AMD EPYC).", "Our DFT code, r²SCAN single point with band energies (8 atoms, 784 k-points, bands at 184 k-points, spin-polarised): 15 s on 16 vCPUs (AMD EPYC).", "Our DFT code, r²SCAN single point with density of states (8 atoms, 147 k-points, 1,176-point k-mesh for the density of states, spin-polarised): 20 s on 4 vCPUs (AMD EPYC).", "Our DFT code, r²SCAN+SOC single point with density of states (8 atoms, 147 k-points, 1,176-point k-mesh for the density of states): 18 s on 16 vCPUs (AMD EPYC).", "Together these used 42 vCPU-minutes."]}}